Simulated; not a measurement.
{"series": "exchange with a surface group, as the face changes (reaction: SiH₂Cl₂(g) + H* → SiH₂Cl* + HCl(g); crystal: AlN; cover of the other sites: H)", "what_changes": "the face", "about": "These values are gathered from the members' own records, and the series may have further members that aren't given here. A pair of members is compared in the methods that have both. The methods disagree on it if two put it in opposite orders, each by more than any stated margin, and it's otherwise too close to tell if one is within that margin. Signs are counted likewise. A percentage is null where the mean size is within the margin. Agreement between methods doesn't show that they're right.", "quantities": [{"quantity": "the largest rise on the whole way from the reactants to the products, any desorption included, in eV", "methods_and_checks": ["Plane-wave PAW DFT on slabs in VASP 6.6.1, with no zero-point terms. A learned potential proposed the structures, r²SCAN+rVV10 converged them, and any other method is a single point on those. This sort of step hasn't been checked against measurements. Where 17 of our saddles' energies from the gas were set against experiments, mostly for small molecules on silicon and metals, r²SCAN+rVV10 was off by 0.38 eV on average (70% of their mean size), and too low in 16. On the same structures the error was 0.30 eV (55%) in rev-vdW-DF2, 0.28 eV (51%) in RPBE. These checks, and any counts of repeated searches, are from calculations in our DFT code, another code. On our DFT code's structures for 81 cases, VASP's barriers and energies differed from that code's by a mean 0.016 eV in r²SCAN+rVV10 (1.4% of their mean size), by 0.009 eV or less in HSE06-D3(BJ) and RPBE (under 1%), and by 0.031 eV in rev-vdW-DF2 (3%). In the 38 quickest of 64 cases that were repeated whole, r²SCAN+rVV10's values differed by a median 0.013 eV (1%). But three of those searches ended with another path or site, and had values up to fourfold, or 1.5 eV, apart. RPBE has no dispersion term, so can put a state that dispersion binds, as it does a large adsorbed molecule, far too high. The methods' agreement is therefore also counted without it."], "members": [{"member": "(000-1), at a surface N atom, with one top atom in four uncovered", "r²SCAN+rVV10": 1.89, "HSE06-D3(BJ)": 2.0, "rev-vdW-DF2": 1.82, "RPBE": 1.29}, {"member": "(0001), at a surface Al atom, with one top atom in four uncovered", "note": "No path was found."}, {"member": "(0001)-2×2 with N adatoms, at a surface N adatom", "note": "Its own record lists a doubt. Its barrier is out of a deeper well, in which a ligand has passed to the surface.", "r²SCAN+rVV10": 2.28, "HSE06-D3(BJ)": 2.41, "rev-vdW-DF2": 2.04, "RPBE": 1.99}], "agreement": {"margin": 0.03, "all methods but RPBE": {"on_each_member's_sign": {"agree": 2, "disagree": 0}, "on_each_pair's_order": {"agree": 1, "disagree": 0}}, "all methods": {"on_each_member's_sign": {"agree": 2, "disagree": 0}, "on_each_pair's_order": {"agree": 1, "disagree": 0}}, "HSE06-D3(BJ) against r²SCAN+rVV10": {"on_each_member's_sign": {"agree": 2, "disagree": 0}, "on_each_pair's_order": {"agree": 1, "disagree": 0}, "mean_difference": 0.12, "mean_absolute_difference_as_percent_of_the_mean_size": 5.8, "mean_absolute_difference_in_changes_between_members_as_percent_of_their_mean_size": 5.1}, "rev-vdW-DF2 against r²SCAN+rVV10": {"on_each_member's_sign": {"agree": 2, "disagree": 0}, "on_each_pair's_order": {"agree": 1, "disagree": 0}, "mean_difference": -0.155, "mean_absolute_difference_as_percent_of_the_mean_size": 7.4, "mean_absolute_difference_in_changes_between_members_as_percent_of_their_mean_size": 43.6}, "RPBE against r²SCAN+rVV10": {"on_each_member's_sign": {"agree": 2, "disagree": 0}, "on_each_pair's_order": {"agree": 1, "disagree": 0}, "mean_difference": -0.445, "mean_absolute_difference_as_percent_of_the_mean_size": 21.3, "mean_absolute_difference_in_changes_between_members_as_percent_of_their_mean_size": 79.5}}}, {"quantity": "the adsorption energy, in eV", "methods_and_checks": ["Plane-wave PAW DFT on slabs in VASP 6.6.1, with no zero-point terms. A learned potential proposed the structures, r²SCAN+rVV10 converged them, and any other method is a single point on those. This sort of step hasn't been checked against measurements. Where 17 of our saddles' energies from the gas were set against experiments, mostly for small molecules on silicon and metals, r²SCAN+rVV10 was off by 0.38 eV on average (70% of their mean size), and too low in 16. On the same structures the error was 0.30 eV (55%) in rev-vdW-DF2, 0.28 eV (51%) in RPBE. These checks, and any counts of repeated searches, are from calculations in our DFT code, another code. On our DFT code's structures for 81 cases, VASP's barriers and energies differed from that code's by a mean 0.016 eV in r²SCAN+rVV10 (1.4% of their mean size), by 0.009 eV or less in HSE06-D3(BJ) and RPBE (under 1%), and by 0.031 eV in rev-vdW-DF2 (3%). In the 38 quickest of 64 cases that were repeated whole, r²SCAN+rVV10's values differed by a median 0.013 eV (1%). But three of those searches ended with another path or site, and had values up to fourfold, or 1.5 eV, apart. RPBE has no dispersion term, so can put a state that dispersion binds, as it does a large adsorbed molecule, far too high. The methods' agreement is therefore also counted without it."], "members": [{"member": "(000-1), at a surface N atom, with one top atom in four uncovered", "r²SCAN+rVV10": -1.56, "HSE06-D3(BJ)": -1.88, "rev-vdW-DF2": -1.51, "RPBE": -0.43}, {"member": "(0001)-2×2 with N adatoms, at a surface N adatom", "note": "Its own record lists a doubt. Its barrier is out of a deeper well, in which a ligand has passed to the surface.", "r²SCAN+rVV10": -0.43, "HSE06-D3(BJ)": -0.57, "rev-vdW-DF2": -0.4, "RPBE": 0.15}], "agreement": {"margin": 0.03, "all methods but RPBE": {"on_each_member's_sign": {"agree": 2, "disagree": 0}, "on_each_pair's_order": {"agree": 1, "disagree": 0}}, "all methods": {"on_each_member's_sign": {"agree": 1, "disagree": 1}, "on_each_pair's_order": {"agree": 1, "disagree": 0}}, "HSE06-D3(BJ) against r²SCAN+rVV10": {"on_each_member's_sign": {"agree": 2, "disagree": 0}, "on_each_pair's_order": {"agree": 1, "disagree": 0}, "mean_difference": -0.23, "mean_absolute_difference_as_percent_of_the_mean_size": 23.1, "mean_absolute_difference_in_changes_between_members_as_percent_of_their_mean_size": 15.9}, "rev-vdW-DF2 against r²SCAN+rVV10": {"on_each_member's_sign": {"agree": 2, "disagree": 0}, "on_each_pair's_order": {"agree": 1, "disagree": 0}, "mean_difference": 0.04, "mean_absolute_difference_as_percent_of_the_mean_size": 4.0, "mean_absolute_difference_in_changes_between_members_as_percent_of_their_mean_size": 1.8}, "RPBE against r²SCAN+rVV10": {"on_each_member's_sign": {"agree": 1, "disagree": 1}, "on_each_pair's_order": {"agree": 1, "disagree": 0}, "mean_difference": 0.855, "mean_absolute_difference_as_percent_of_the_mean_size": 85.9, "mean_absolute_difference_in_changes_between_members_as_percent_of_their_mean_size": 48.7}}}, {"quantity": "the reaction energy, in eV", "methods_and_checks": ["Plane-wave PAW DFT on slabs in VASP 6.6.1, with no zero-point terms. A learned potential proposed the structures, r²SCAN+rVV10 converged them, and any other method is a single point on those. This sort of step hasn't been checked against measurements. Where 17 of our saddles' energies from the gas were set against experiments, mostly for small molecules on silicon and metals, r²SCAN+rVV10 was off by 0.38 eV on average (70% of their mean size), and too low in 16. On the same structures the error was 0.30 eV (55%) in rev-vdW-DF2, 0.28 eV (51%) in RPBE. These checks, and any counts of repeated searches, are from calculations in our DFT code, another code. On our DFT code's structures for 81 cases, VASP's barriers and energies differed from that code's by a mean 0.016 eV in r²SCAN+rVV10 (1.4% of their mean size), by 0.009 eV or less in HSE06-D3(BJ) and RPBE (under 1%), and by 0.031 eV in rev-vdW-DF2 (3%). In the 38 quickest of 64 cases that were repeated whole, r²SCAN+rVV10's values differed by a median 0.013 eV (1%). But three of those searches ended with another path or site, and had values up to fourfold, or 1.5 eV, apart. RPBE has no dispersion term, so can put a state that dispersion binds, as it does a large adsorbed molecule, far too high. The methods' agreement is therefore also counted without it."], "members": [{"member": "(000-1), at a surface N atom, with one top atom in four uncovered", "r²SCAN+rVV10": 0.11, "HSE06-D3(BJ)": -0.09, "rev-vdW-DF2": 0.1, "RPBE": 0.65}, {"member": "(0001), at a surface Al atom, with one top atom in four uncovered", "note": "Its own record lists a doubt.", "r²SCAN+rVV10": -0.35, "HSE06-D3(BJ)": -0.6, "rev-vdW-DF2": -0.37, "RPBE": 0.22}, {"member": "(0001)-2×2 with N adatoms, at a surface N adatom", "note": "Its own record lists a doubt. Its barrier is out of a deeper well, in which a ligand has passed to the surface.", "r²SCAN+rVV10": -0.13, "HSE06-D3(BJ)": -0.32, "rev-vdW-DF2": -0.12, "RPBE": 0.36}], "agreement": {"margin": 0.03, "all methods but RPBE": {"on_each_member's_sign": {"agree": 2, "disagree": 1}, "on_each_pair's_order": {"agree": 3, "disagree": 0}}, "all methods": {"on_each_member's_sign": {"agree": 0, "disagree": 3}, "on_each_pair's_order": {"agree": 3, "disagree": 0}}, "HSE06-D3(BJ) against r²SCAN+rVV10": {"on_each_member's_sign": {"agree": 2, "disagree": 1}, "on_each_pair's_order": {"agree": 3, "disagree": 0}, "mean_difference": -0.213, "mean_absolute_difference_as_percent_of_the_mean_size": 108.5, "mean_absolute_difference_in_changes_between_members_as_percent_of_their_mean_size": 13.0}, "rev-vdW-DF2 against r²SCAN+rVV10": {"on_each_member's_sign": {"agree": 3, "disagree": 0}, "on_each_pair's_order": {"agree": 3, "disagree": 0}, "mean_difference": -0.00667, "mean_absolute_difference_as_percent_of_the_mean_size": 6.8, "mean_absolute_difference_in_changes_between_members_as_percent_of_their_mean_size": 6.5}, "RPBE against r²SCAN+rVV10": {"on_each_member's_sign": {"agree": 1, "disagree": 2}, "on_each_pair's_order": {"agree": 3, "disagree": 0}, "mean_difference": 0.533, "mean_absolute_difference_as_percent_of_the_mean_size": 271.2, "mean_absolute_difference_in_changes_between_members_as_percent_of_their_mean_size": 17.4}}}]}